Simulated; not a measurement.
{"formula": "La2SnBr8", "space_group": "C2/m", "property": "one free layer's structure and bands, and the energy to peel it off the crystal", "method": {"name": "r²SCAN+rVV10, with HSE06 for the gap that is marked so", "program": "dft", "known_error": "In our tests its exfoliation energies lay within the wide scatter of measurements for three crystals and 35% under the one measurement for a fourth, the gaps of 11 monolayers were on average a fifth narrower than tunnelling spectra give on a substrate (which itself narrows them), and the ionisation energies of three dichalcogenides were within 0.15 eV of the usual values on a substrate, so that with the narrow gaps their affinities came out 0.4 to 0.6 eV too large, while wide-gap BN's ionisation energy was 1.5 eV too small. Those tests were all without HSE06."}, "notes": ["Here k is in the reciprocal vectors of the layer's cell.", "The layer's other figures leave out spin–orbit coupling.", "The shortest contact between the crystal's layers is Br–Br.", "The layer was relaxed with about 14 Å of vacuum between its images, keeping its symmetry, and wasn't tested for distortions or unstable vibrations. Its cell is converged to about 0.3% by its stress, with any steps made between relaxations in fixed cells.", "The space group and the ground state are the bulk crystal's, as are the sizes of the errors in the later notes, though their warnings about the method hold for the layer too.", "The remaining notes are on the crystal's structure and ground state.", "The gap of a halide in r²SCAN+rVV10 is typically 25 to 35% too narrow, by our tests."], "caution": "Some of these results are doubtful; see the notes after them.", "structure": {"free_layer": {"layer_group_in_its_standard_setting": "c2/m11", "cell": {"a": 4.238, "b": 13.356, "gamma": 99.13}, "columns": ["element", "x", "y", "height_Å"], "atoms": [["La", 0.6616, 0.3231, -0.131], ["La", 0.3384, 0.6769, 0.131], ["Sn", 0.0, 0.0, 0.0], ["Br", 0.1638, 0.3276, -2.163], ["Br", 0.5534, 0.1067, -1.521], ["Br", 0.9018, 0.8036, -1.46], ["Br", 0.7731, 0.5462, -1.334], ["Br", 0.2269, 0.4538, 1.334], ["Br", 0.0982, 0.1964, 1.46], ["Br", 0.4466, 0.8933, 1.521], ["Br", 0.8362, 0.6724, 2.163]], "relaxed_in": "r²SCAN+rVV10"}, "bulk_crystal": {"cell": {"a": 21.644, "b": 4.271, "c": 7.728, "beta": 90.85}, "sites": [["La", "4i", 0.3395, 0, 0.6716], ["Sn", "2a", 0, 0, 0], ["Br", "4i", 0.1084, 0, 0.5445], ["Br", "4i", 0.1385, 0, 0.0383], ["Br", "4i", 0.264, 0, 0.3126], ["Br", "4i", 0.4824, 0, 0.7404]], "relaxed_in": "r²SCAN+rVV10", "starting_structure": "a calculated one from the Alexandria database"}}, "values": {"exfoliation_energy_meV_per_Å2": 11.9, "exfoliation_energy_meV_per_atom": 61, "layer_band_gap_eV": 2.81, "layer_gap_is_direct": null, "layer_least_direct_gap_eV": 2.84, "layer_least_direct_gap_at": "k = (0, 0.5)", "layer_band_gap_hse06_eV": 3.43, "layer_band_gap_with_spin_orbit_eV": 2.77, "layer_ionisation_energy_eV": 6.47, "layer_electron_affinity_eV": 3.66, "layer_magnetic_order": "none", "layer_thickness_between_outermost_nuclei_Å": 4.33, "layer_strain_when_freed_percent": {"least": -0.8, "greatest": -0.1}, "layer_spacing_in_the_crystal_Å": 6.33, "shortest_contact_between_layers_Å": 3.8}, "ground_state": {"method": "r²SCAN+rVV10", "program": "dft", "energy_above_hull_meV_per_atom": 45, "magnetic_order": "none"}, "notes_on_the_results": {"notes": ["The layer's gap comes out indirect, with its valence top at k = (0, 0.5) and its conduction bottom at Γ, but by under 0.1 eV, too little for the method to settle.", "In HSE06, by the DFT code, at the same positions and without spin–orbit coupling, the layer's gap is 3.43 eV, indirect by 0.10 eV. The crystal's gap in HSE06 is 3.20 eV.", "In the DFT code's r²SCAN+rVV10, the layer's gap is 2.77 eV with spin–orbit coupling and 2.81 eV without."]}, "run_times": {"this_property": ["r²SCAN+rVV10 single point, 6 runs (11 atoms): from 11 s (60 k-points) to 20 s (12 k-points, cell with vacuum) on 4 vCPUs, summing to 1.7 min.", "r²SCAN+rVV10 single point, 8 runs (11 atoms, 60 k-points): 4 to 9 s each on 16 vCPUs, summing to 50 s.", "r²SCAN+rVV10 relaxation in a fixed cell, 4 runs (11 atoms, 12 k-points, cell with vacuum): from 9 s (5 steps) to 14 s (6 steps) on 16 vCPUs, summing to 46 s.", "r²SCAN+rVV10 single point with band energies, 4 runs (11 atoms, 12 k-points): from 13 s (bands at 36 k-points) to 26 s (bands at 52 k-points, cell with vacuum) on 16 vCPUs (AMD EPYC), summing to 72 s.", "HSE06 single point with band energies (11 atoms, 5 k-points, bands at 2 k-points, cell with vacuum): 13 s on 32 vCPUs (AMD EPYC).", "HSE06 single point with band energies (11 atoms, 36 k-points, bands at 3 k-points): 20 s on 16 vCPUs (AMD EPYC).", "r²SCAN+rVV10+SOC single point with band energies (11 atoms, 10 k-points, bands at 11 k-points, cell with vacuum): 21 s on 16 vCPUs (AMD EPYC).", "Together these used 69 vCPU-minutes."]}}